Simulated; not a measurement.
{"formula": "MgCoMn3O8", "space_group": "R-3m", "property": "electric field gradients and quadrupole couplings", "method": {"name": "r²SCAN+U (U = 2.3 eV on Co and 1.7 eV on Mn)", "program": "dft", "known_error": "In our tests on 74 crystals, none a known magnet or with a U, 83 quadrupole couplings lay typically 10% from the measured ones, but small ones can be far off, and in four salts with nearly degenerate d orbitals Fe's Mössbauer splittings were mostly 1.6 to 3 times too large."}, "notes": ["The gradients are for atoms at rest. Vzz is the tensor's principal value of largest size. A coupling is the size of eQVzz/h, for the isotope's tabulated quadrupole moment Q (Stone, IAEA, INDC(NDS)-0833, 2021). A site's number counts its element's sites in the structure's order.", "The remaining notes are on the crystal's structure and ground state.", "In our tests on oxides, the gap in r²SCAN with a U missed measured ones by 0.5 eV on average, and was about as often too wide as too narrow.", "r²SCAN+U can choose the wrong magnetic order, or give one to a crystal that really has none."], "caution": "Some of these results are doubtful; see the notes after them.", "values": {"sites": {"Mg": {"Vzz_1e21_V_per_m2": 0.66, "asymmetry": 0.03, "isotope": "25Mg", "quadrupole_coupling_size_MHz": 3.16, "highest_NQR_line_MHz": 0.947}, "Co": {"Vzz_1e21_V_per_m2": 9.83, "asymmetry": 0.82, "Vzz_axis": "at 55° to its shortest bond (to O)", "isotope": "59Co", "quadrupole_coupling_size_MHz": 99.9, "highest_NQR_line_MHz": 19.8}, "Mn": {"Vzz_1e21_V_per_m2": 3.17, "asymmetry": 0.41, "isotope": "55Mn", "quadrupole_coupling_size_MHz": 25.3, "highest_NQR_line_MHz": 7.36}, "O1": {"Vzz_1e21_V_per_m2": -4.0, "asymmetry": 0.02, "isotope": "17O", "quadrupole_coupling_size_MHz": 2.48, "highest_NQR_line_MHz": 0.743}, "O2": {"Vzz_1e21_V_per_m2": -4.32, "asymmetry": 0.9, "isotope": "17O", "quadrupole_coupling_size_MHz": 2.67, "highest_NQR_line_MHz": 0.718}}}, "structure": {"cell": {"a": 5.789, "c": 14.727}, "sites": [["Mg", "3a", 0, 0, 0], ["Co", "3b", 0, 0, 0.5], ["Mn", "9e", 0.5, 0, 0], ["O", "6c", 0, 0, 0.2674], ["O", "18h", 0.1544, 0.8456, 0.5982]], "relaxed_in": "r²SCAN+U (U = 2.3 eV on Co and 1.7 eV on Mn)", "starting_structure": "a calculated one from the Materials Project"}, "ground_state": {"method": "r²SCAN+U", "program": "dft", "energy_above_hull_meV_per_atom": 51, "magnetic_order": "ferrimagnetic"}, "notes_on_the_results": {"notes": ["By Löwdin's projections, Co's d orbitals hold 7.21 electrons, and dxy + dx²−y² − (dxz + dyz)/2 − dz² is +0.33, with z along the axis of Vzz. These counts move charge from anions to cations, so they compare only between sites with like neighbours, and to about 0.03 electron. A positive imbalance makes Vzz more positive, but uneven p orbitals, which aren't counted, often outweigh it.", "The gradients are those of the magnetic state, whose order, uneven filling of the orbitals or slight distortion can give a site a gradient or an asymmetry that the structure's symmetry forbids. Where it makes a site's atoms differ, the largest is given. Vzz runs from +2.92 to +3.17 at Mn. An NQR line leaves out the hyperfine field of that order, which would split it.", "Where the asymmetry is near 1, Vzz's sign and axis say little.", "The remaining notes are on the crystal's structure and ground state.", "The crystal's relaxation began in space group C2/m with 13 atoms in the primitive cell, and ended within 0.03 Å of the higher symmetry of space group R-3m.", "The electrons with a U may settle in several states, and this is the lowest that a search found in this cell."]}, "run_times": {"this_property": ["r²SCAN+U single point with electric field gradients (13 atoms, 294 k-points, spin-polarised): 23 s on 16 vCPUs (AMD EPYC).", "r²SCAN+U single point (13 atoms, 294 k-points, spin-polarised): 34 s on 16 vCPUs (Intel Xeon).", "Together these used 15 vCPU-minutes."]}}